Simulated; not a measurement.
{"formula": "GeSe2", "space_group": "Ibam", "property": "Seebeck coefficient against doping and temperature", "of": {"carriers": "holes"}, "method": {"name": "Boltzmann equation at a constant relaxation time, on r²SCAN's bands with spin–orbit coupling and without rVV10", "program": "The DFT code and BoltzTraP2 26.3.1"}, "notes": ["BoltzTraP2 interpolated the bands from 205 k-points that symmetry leaves distinct, and misses further points near the edges by about 1 meV.", "Each mass is that of one parabolic band with as many holes and the same conductivity or Seebeck coefficient. Those are of the holes alone, and count the undoped crystal's own among them.", "The values without an axis are for grains of all orientations side by side.", "While one sign of carrier conducts, the coefficient depends on how the relaxation time changes with energy, and not on its length. The second set of values has scattering in proportion to the density of states, which in doped crystals missed measurements by more, nearly always falling short, and sometimes had the wrong sign.", "Doping only moves the Fermi level in the static crystal's bands, which is crude at 10²¹ per cm³. Phonon drag and polarons are left out, and whether the crystal can be so doped or so heated isn't calculated.", "The remaining notes are on the crystal's structure and ground state.", "The gap in r²SCAN+rVV10 is typically 20 to 30% too narrow, by our tests."], "caution": "Some of these results are doubtful; see the notes after them.", "values": {"net_doping_per_cm3": [1e+18, 1e+19, 1e+20, 1e+21], "seebeck_coefficient_microvolt_per_K": {"300 K": [557, 366, 207, 93], "600 K": [708, 511, 319, 149], "900 K": [701, 567, 370, 182]}, "seebeck_coefficient_with_scattering_by_density_of_states_microvolt_per_K": {"300 K": [402, 209, 58, 26], "600 K": [561, 364, 180, 66], "900 K": [235, 447, 260, 105]}, "seebeck_coefficient_by_axis_microvolt_per_K": {"a": {"300 K": [576, 384, 221, 98], "600 K": [720, 522, 329, 154], "900 K": [723, 575, 378, 188]}, "b": {"300 K": [526, 335, 178, 70], "600 K": [674, 476, 286, 122], "900 K": [649, 538, 343, 159]}, "c": {"300 K": [582, 390, 227, 106], "600 K": [730, 532, 339, 162], "900 K": [717, 580, 384, 192]}}, "conductivity_over_relaxation_time_1e18_per_ohm_m_s": {"300 K": [0.028, 0.27, 2.3, 16], "600 K": [0.018, 0.18, 1.7, 14], "900 K": [0.014, 0.14, 1.4, 12]}, "conductivity_over_relaxation_time_by_axis_1e18_per_ohm_m_s": {"a": {"300 K": [0.028, 0.27, 2.5, 19], "600 K": [0.02, 0.2, 2.0, 17], "900 K": [0.017, 0.16, 1.6, 15]}, "b": {"300 K": [0.034, 0.33, 2.5, 13], "600 K": [0.017, 0.17, 1.6, 11], "900 K": [0.012, 0.11, 1.1, 8.7]}, "c": {"300 K": [0.021, 0.21, 1.9, 16], "600 K": [0.016, 0.16, 1.6, 15], "900 K": [0.014, 0.14, 1.4, 13]}}, "undoped_seebeck_coefficient_microvolt_per_K": {"600 K": -491, "900 K": -377}, "undoped_seebeck_coefficient_with_scattering_by_density_of_states_microvolt_per_K": {"600 K": -917, "900 K": -642}, "undoped_seebeck_coefficient_by_axis_microvolt_per_K": {"a": {"600 K": -381, "900 K": -292}, "b": {"600 K": -578, "900 K": -469}, "c": {"600 K": -499, "900 K": -359}}, "undoped_conductivity_over_relaxation_time_1e18_per_ohm_m_s": {"600 K": 8.2e-05, "900 K": 0.0067}, "undoped_conductivity_over_relaxation_time_by_axis_1e18_per_ohm_m_s": {"a": {"600 K": 7.8e-05, "900 K": 0.0064}, "b": {"600 K": 9.2e-05, "900 K": 0.0072}, "c": {"600 K": 7.7e-05, "900 K": 0.0064}}, "undoped_carriers_of_each_sign_per_cm3": {"600 K": 1200000000000000.0, "900 K": 1e+17}, "fermi_level_below_the_valence_band_top_eV": {"300 K": [-0.09, -0.03, 0.04, 0.15], "600 K": [-0.27, -0.15, -0.03, 0.12], "900 K": [-0.48, -0.3, -0.12, 0.08]}, "conductivity_mass_in_electron_masses": {"300 K": [1.0, 1.1, 1.2, 1.7], "600 K": [1.6, 1.6, 1.7, 2.0], "900 K": [2.0, 2.1, 2.1, 2.4]}, "seebeck_mass_in_electron_masses": {"300 K": [1.6, 1.7, 2.2, 3.3], "600 K": [2.6, 2.7, 2.7, 3.0], "900 K": [2.7, 2.7, 2.8, 2.7]}, "highest_power_factor_over_relaxation_time_1e10_W_per_m_K2_s": {"300 K": 14, "600 K": 31, "900 K": 40}, "doping_at_that_power_factor_per_cm3": {"300 K": 9e+20, "600 K": 9e+20, "900 K": 1e+21}, "seebeck_coefficient_at_that_power_factor_microvolt_per_K": {"300 K": 99, "600 K": 159, "900 K": 182}, "with_a_coefficient_of_at_least_100_microvolt_per_K": {"highest_power_factor_over_relaxation_time_1e10_W_per_m_K2_s": {"300 K": 14}, "doping_at_that_power_factor_per_cm3": {"300 K": 8e+20}, "seebeck_coefficient_at_that_power_factor_microvolt_per_K": {"300 K": 100}}, "gap_of_these_bands_eV": 1.14}, "structure": {"cell": {"a": 6.254, "b": 9.082, "c": 6.135}, "sites": [["Ge", "4a", 0, 0, 0.25], ["Se", "8j", 0.2165, 0.1319, 0]], "relaxed_in": "r²SCAN+rVV10", "starting_structure": "a calculated one from the Alexandria database"}, "ground_state": {"method": "r²SCAN+rVV10", "program": "dft", "energy_above_hull_meV_per_atom": 40, "magnetic_order": "none"}, "notes_on_the_results": {"notes": ["The undoped crystal's own electrons and holes change the coefficient by 10 μV/K or more up to 10¹⁸ per cm³ at 900 K, and the second set's often at heavier doping and lower temperature too. Those values hang on the gap, and on giving electrons and holes the same relaxation time. r²SCAN usually makes a gap too narrow. HSE06 gives these bands a gap of 1.71 eV.", "The bands have a gap of 1.14 eV, against a gap of 1.18 eV without spin–orbit coupling.", "Within 0.3 eV of their top, the valence bands have maxima at Γ (one valley) and at a point near k = (0.64, 0, 0) (2 valleys, 0.05 eV lower). Here k is in the reciprocal axes of the conventional cell. Valleys with a barrier of under 15 meV between them count as one.", "The undoped values hang on the gap, and the coefficient above all on the assumption that electrons and holes have the same relaxation time. At 600 K they hold only for a perfect crystal, since a real one's defects can outnumber so few carriers. At 600 K the coefficient can be tens of μV/K off, since the sums count no state over 18 kT from the Fermi level. At 300 K the gap is too wide for the sums to give them.", "The highest power factor is sought among the dopings of 10¹⁷ to 10²¹ per cm³ that give the coefficient the carriers' own sign, and leave the Fermi level within 0.5 eV of the gap. At 900 K it is still rising at one of those limits. At 300 K its coefficient is under 100 μV/K in size, so the carriers' own conduction of heat would leave a poor thermoelectric.", "The remaining notes are on the crystal's structure and ground state.", "The crystal lies 40 meV per atom above another structure of this formula, one from the Materials Project in space group I-42d, whose strongest bonds, judged by their lengths, form a three-dimensional network."], "on_the_method": {"known_error": "In our only tests with gaps over 1 eV in r²SCAN, on three oxides and TiCoSb, whose gaps reach 2.2 eV, it fell short of all 14 measured coefficients, typically by a third."}}, "run_times": {"this_property": ["r²SCAN single point, 2 runs (6 atoms): 3 s (48 k-points) and 7 s (6×6×6 k-mesh) on 4 vCPUs (AMD EPYC).", "r²SCAN single point with band energies, 2 runs (6 atoms, 48 k-points): 5 s (bands at 15 k-points) and 8 s (bands at 77 k-points) on 4 vCPUs (AMD EPYC).", "r²SCAN+SOC single point with band energies, 3 runs (6 atoms, 48 k-points): from 12 s (bands at 46 k-points) to 24 s (bands at 142 k-points) on 16 vCPUs (AMD EPYC), summing to 50 s.", "BoltzTraP2, band interpolation and Boltzmann transport (6 atoms, 6 bands, 205 irreducible k-points): 3 s on 4 vCPUs (AMD EPYC).", "BoltzTraP2, band interpolation and search for valleys (6 atoms, 6 bands, 205 irreducible k-points): 2 s on 4 vCPUs (AMD EPYC).", "Together these used 15 vCPU-minutes."]}}